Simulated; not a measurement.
{"formula": "Cs2NbBrCl6", "space_group": "P-1", "property": "spin–orbit splittings at the band edges", "method": {"name": "r²SCAN with spin–orbit coupling", "program": "dft", "known_error": "In our tests on 11 semiconductors with no atom heavier than tellurium, r²SCAN's split-off energies were typically 5% under the measured ones (in Carrier and Wei, arXiv:cond-mat/0403409), while its gaps are usually too narrow, and its spin splittings have had only one test against measurement (Sakano et al., arXiv:1205.3005)."}, "notes": ["The bands, and so the gap, were made self-consistent with spin–orbit coupling, with no atom moved.", "The crystal has an inversion, which with time reversal keeps every level twofold, so no band's spins are split.", "Coordinates of k are in the reciprocal axes of the conventional cell."], "caution": "Some of these results are doubtful; see the notes after them.", "structure": {"cell": {"a": 5.933, "b": 7.083, "c": 8.688, "alpha": 74.08, "beta": 73.25, "gamma": 77.12}, "sites": [["Cs", "2i", 0.118, 0.3705, 0.298], ["Nb", "1a", 0, 0, 0], ["Br", "1h", 0.5, 0.5, 0.5], ["Cl", "2i", 0.075, 0.8928, 0.2687], ["Cl", "2i", 0.2762, 0.7251, 0.9156], ["Cl", "2i", 0.2992, 0.1981, 0.9114]], "relaxed_in": "r²SCAN+rVV10", "starting_structure": "a calculated one from the Alexandria database"}, "values": {"r²SCAN_gap_without_the_coupling_eV": 0.94, "r²SCAN_gap_with_the_coupling_eV": 0.88, "valence_top_at": "Γ", "conduction_bottom_at": "zone-boundary point k = (0.5, 0, 0.5)", "valence_spin_splitting_meV": 0, "valence_spin_splitting_coefficient_α_eV_Å": 0, "conduction_spin_splitting_meV": 0, "conduction_spin_splitting_coefficient_α_eV_Å": 0}, "ground_state": {"method": "r²SCAN+rVV10", "program": "dft", "energy_above_hull_meV_per_atom": 57, "magnetic_order": "none"}, "notes_on_the_results": {"notes": ["Without the coupling, the valence edge at Γ has three levels within 457 meV. With it, the second pair of levels there lies 318 meV lower than the first, and the third 688 meV lower. The closest fit to one threefold level has a split-off energy of 432 meV. That doesn't count as a value, since levels so far apart may be unrelated, and fit by chance.", "Without the coupling, the conduction edge at the zone-boundary point k = (0.5, 0, 0.5) has three levels within 236 meV. With it, the second pair of levels there lies 157 meV higher than the first, and the third 267 meV higher. The closest fit to one threefold level has a split-off energy of 103 meV, with the reverse of the coupling's sign in p orbitals. That doesn't count as a value, since unrelated levels can fit an energy so far under their spread by chance.", "The remaining notes are on the crystal's structure and ground state.", "At its size, the gap in r²SCAN+rVV10 is typically 20 to 40% too narrow, by our tests, and can be under half the real one."]}, "run_times": {"this_property": ["r²SCAN single point (10 atoms, 36 k-points): 26 s on 4 vCPUs (Intel Xeon).", "r²SCAN single point (10 atoms, 140 k-points): 10 s on 16 vCPUs (Intel Xeon).", "r²SCAN single point with band energies, 3 runs (10 atoms, 72 k-points): from 10 s (bands at 44 k-points) to 14 s (bands at 30 k-points) on 16 vCPUs (Intel Xeon), summing to 36 s.", "r²SCAN+SOC single point with band energies (10 atoms, 60 k-points, with a search for the band edges over many further k-points): 20 s on 16 vCPUs (Intel Xeon).", "Together these used 19 vCPU-minutes."]}}